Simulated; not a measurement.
{"formula": "LiPuHfS4", "space_group": "Imma", "property": "Bader charges", "method": {"name": "r²SCAN, with Bader's analysis of the density", "program": "our DFT code", "known_error": "In our tests on over 100 crystals, our DFT code's and VASP's mean charges of an element differed by 0.01 e in the median, and by about 0.3 e at most, in perchlorates, where our DFT code's match a calculation with all the electrons."}, "notes": ["A Bader charge is not an oxidation state: in a salt it's usually smaller, and in an alloy it also counts how the atoms share the space.", "Our own script averages the atoms' charges, and gives any maximum of the density on a bond between two like atoms of a non-metal or metalloid to those atoms.", "The values leave out spin–orbit coupling.", "The remaining notes are on the crystal's structure and ground state.", "A partly filled 5f shell has several states in r²SCAN, and a calculation can end in one that is up to 0.1 eV per atom above the lowest, with another gap and another ranking of the magnetic orders.", "r²SCAN puts the filled 5f levels of plutonium too high and the empty ones too low, so the real gap may be much wider than r²SCAN's.", "With spin–orbit coupling a gap in r²SCAN is usually too narrow, so it needn't be nearer the real one than the gap without.", "r²SCAN can choose the wrong magnetic order, or give one to a crystal that really has none."], "caution": "The crystal's structure or ground state is in some doubt; see the notes after the results.", "values": {"mean_charges_e": {"Li": 0.91, "Pu": 1.84, "Hf": 2.26, "S": -1.25}, "mean_basin_volumes_Å3": {"Li": 4.3, "Pu": 20.3, "Hf": 12.4, "S": 32.5}}, "structure": {"cell": {"a": 7.473, "b": 8.096, "c": 11.077}, "sites": [["Li", "4e", 0, 0.25, 0.6219], ["Pu", "4a", 0, 0, 0], ["Hf", "4c", 0.25, 0.25, 0.25], ["S", "8h", 0, 0.031, 0.2511], ["S", "8i", 0.2489, 0.25, 0.0211]], "relaxed_in": "r²SCAN", "starting_structure": "a calculated one from the Alexandria database"}, "ground_state": {"method": "r²SCAN", "program": "our DFT code", "energy_above_hull_meV_per_atom": 29, "magnetic_order": "ferromagnetic", "kind_of_order_is_decided_in_this_method": false}, "notes_on_the_results": {"notes": ["The remaining notes are on the crystal's structure and ground state.", "The ground state's moments on plutonium are the spins alone, without the orbital moments that spin–orbit coupling brings. The real moments on plutonium, and their order, may be quite different, or they may vanish.", "The magnetic order is undecided, since the lowest states are too close to rank with confidence.", "The gap depends on the order: in r²SCAN and on the same k-points, another state, with opposed spins and no net moment, has a gap that is 0.16 eV wider."]}, "run_times": {"this_property": ["Our DFT code, r²SCAN single point with Bader charges (14 atoms, 128 k-points, spin-polarised): 55 s on 16 vCPUs (Intel Xeon)."]}}